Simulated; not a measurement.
{"material": "amorphous In₄₀Zn₄₀Ga₁₀Sn₁₀ oxide", "nominal_atomic_percent": {"Ga": 4.26, "In": 17.02, "O": 57.45, "Sn": 4.26, "Zn": 17.02}, "how_its_cells_were_made": "The learned potential PET-MAD-S 1.6 cooled 6 melts of about 101 atoms (starting temperature 2800 to 3200 K) at 61 to 71 K/ps, with its pressure corrected to DFT's, to 45% of their starting temperature, and then to 300 K in a few ps. VASP, in r²SCAN+rVV10 without spin, then relaxed each glass's atoms and volume at 0 K. Springs kept the hot anions from pairing. So fast a quench leaves more disorder than a real glass has, and the composition may really crystallise or unmix.", "cell": "Number 2 of 6. One cell's values scatter about the glass's.", "atoms_in_the_cell": {"Ga": 4, "In": 18, "O": 58, "Sn": 4, "Zn": 17}, "structure": {"method": "A learned potential's quench, last relaxed in r²SCAN+rVV10 by our DFT code.", "cubic_cell_side_angstrom": 10.872, "positions_angstrom": {"Ga": [[4.41, 9.87, 6.71], [5.15, 7.58, 3.61], [2.29, 0.48, 4.99], [0.26, 5.15, 9.84]], "In": [[8.99, 4.8, 1.32], [3.72, 5.57, 1.01], [0.97, 2.96, 6.89], [2.55, 9.09, 1.85], [0.55, 5.54, 4.8], [0.78, 3.36, 2.11], [10.46, 10.23, 5.62], [0.1, 1.99, 10.0], [7.9, 1.58, 2.91], [7.49, 10.53, 5.66], [2.52, 7.87, 5.58], [7.76, 0.04, 10.84], [5.65, 0.83, 8.69], [10.69, 7.52, 7.38], [4.83, 0.15, 2.89], [8.37, 5.25, 7.01], [9.56, 8.54, 1.31], [6.01, 5.63, 9.44]], "O": [[4.21, 0.82, 7.18], [1.68, 7.01, 3.91], [9.9, 5.92, 8.57], [2.02, 5.78, 9.82], [7.31, 6.93, 8.17], [2.67, 4.14, 2.19], [2.98, 9.37, 10.62], [6.88, 8.04, 3.03], [2.28, 7.09, 1.27], [3.1, 3.56, 7.4], [8.72, 9.0, 5.0], [7.81, 3.17, 4.31], [4.49, 7.28, 5.26], [10.15, 2.09, 2.94], [3.03, 0.29, 1.96], [8.94, 10.71, 1.85], [4.99, 4.3, 10.74], [6.26, 9.88, 9.51], [6.13, 9.2, 6.63], [5.04, 3.76, 5.07], [4.34, 1.65, 10.18], [0.74, 3.54, 8.81], [7.02, 6.0, 5.34], [8.59, 8.88, 10.43], [5.13, 5.91, 2.71], [0.63, 3.51, 4.96], [0.94, 10.56, 3.9], [3.37, 9.85, 5.2], [7.84, 3.01, 1.28], [5.08, 7.06, 10.82], [6.33, 0.62, 4.19], [9.49, 0.63, 9.76], [10.56, 3.85, 0.23], [1.01, 9.02, 6.49], [4.41, 8.95, 2.7], [0.62, 8.54, 9.12], [5.46, 3.12, 2.51], [3.59, 8.87, 8.0], [6.74, 4.17, 7.91], [9.13, 0.82, 5.08], [6.83, 1.24, 6.96], [1.03, 1.55, 0.96], [7.86, 5.63, 2.86], [6.29, 0.75, 1.36], [1.12, 0.95, 6.35], [3.64, 1.54, 4.37], [7.08, 1.91, 9.77], [0.54, 9.54, 1.29], [10.3, 6.55, 0.36], [9.94, 7.62, 3.03], [1.78, 0.8, 9.2], [9.26, 9.28, 7.57], [9.67, 6.39, 5.7], [10.64, 5.0, 2.82], [9.4, 3.35, 6.96], [1.51, 6.25, 6.7], [4.62, 5.97, 7.85], [7.58, 5.84, 0.05]], "Sn": [[0.03, 0.36, 2.26], [6.43, 4.51, 3.77], [5.94, 2.66, 0.54], [8.37, 7.21, 4.2]], "Zn": [[4.61, 8.69, 9.83], [2.73, 5.46, 8.04], [3.12, 2.1, 8.6], [5.33, 1.81, 5.58], [2.83, 0.54, 0.06], [1.95, 9.87, 8.41], [3.73, 3.23, 3.47], [1.83, 7.68, 10.31], [7.44, 8.9, 8.22], [0.65, 6.62, 2.19], [9.59, 2.73, 5.01], [5.8, 7.08, 6.66], [6.54, 6.84, 1.4], [8.77, 6.94, 9.84], [4.95, 4.27, 6.92], [7.93, 2.52, 7.95], [10.09, 9.81, 9.26]]}}, "density": {"method": "The volume that VASP's r²SCAN+rVV10 gave after the learned potential's quench.", "known_error": "It was 4% from the measured density (root mean square) in 45 oxide glasses and dense films.", "g_per_cm3": 6.28}, "thermal_conductivity": {"method": "Calculated by the harmonic theory of Allen and Feldman, in r²SCAN+rVV10 without spin, by our plane-wave PAW DFT code. That relaxed the cell's atoms again at its volume, to 0.003 eV/Å, and found its force constants by perturbation theory, at 500 eV and Γ. They were interpolated to 4×4×4 wavevectors, with the long-ranged forces of the Born charges. A mode's diffusivity sums its couplings to the others by the heat flux, and we gave that sum's delta function a Gaussian's standard deviation of 0.96 meV, which is four spacings of the lower half of the modes. The modes have Bose–Einstein statistics, and the structure is frozen at every temperature. Anharmonicity, the long free paths of sound waves, any electrons' heat and a film's interfaces are left out.", "known_error": "It usually reads low, and it failed its check on films. For about 55 bulk oxide glasses at room temperature, it gave a median 0.8 of the measured value, and 0.65 to 1.1 for eight in ten. About a quarter of those were measured as diffusivities, which we multiplied by our own heat capacities. For 19 oxide and nitride films the median was 0.8 too, but that range was 0.5 to 1.6, and it predicted the changes between one laboratory's films no better than assuming none. In–Zn and In–Ga–Zn oxides read 0.45 to 0.75, and no oxide of Hf or Zr could be checked. Other temperatures are nearly unchecked, and the cold values can be much lower still, as Si₃N₄'s was at 100 K.", "at_300_k_w_per_m_k": 0.788, "along_x_y_and_z_at_300_k_w_per_m_k": [0.809, 0.771, 0.785], "by_temperature_w_per_m_k": {"100 K": 0.451, "150 K": 0.588, "200 K": 0.682, "250 K": 0.745, "300 K": 0.788, "400 K": 0.84, "500 K": 0.868, "600 K": 0.884}}, "dielectric_response": {"method": "Perturbation theory in r²SCAN+rVV10 by our DFT code, on a shifted 2×2×2 mesh, with the ions' part from the harmonic modes at Γ. One soft mode can dominate that part in a cell.", "known_error": "These weren't themselves checked against measurements. In 356 oxide cells both constants were a median 2% above those of a method in VASP, whose static constant erred by about 25% against measured oxides. That one was 1.6 to 1.8 times too high for five of nine films with much La or Zr, and only 0.4 to 0.6 of the four highest measured constants, those of Nb₂O₅, SrTa₂O₆, LaLuO₃ and a bismuth borate.", "electronic_dielectric_constant": 4.34, "static_dielectric_constant": 16.6, "mean_born_charges_e": {"Ga": 2.89, "In": 3.22, "O": -2.1, "Sn": 3.96, "Zn": 2.14}}, "run_times": ["r²SCAN+rVV10 relaxation, perturbation theory with a field and Allen–Feldman sums in our DFT code (101 atoms): 726 s on 16 vCPUs (AMD EPYC)."]}